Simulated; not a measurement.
{"material": "amorphous SiO₂/largely crystalline HfO₂ with an oxide layer of 75% B and 25% Pm", "family": "dipole layers between amorphous silica and largely crystalline hafnia", "design": {"dopant": "B", "codopant": "Pm", "share": 25}, "added_cations_1e14_per_cm2": {"B": 5.44, "Pm": 1.81}, "method": "Learned potentials made this structure. NEP89 quenched the two films, and PET-MAD relaxed them, and then, with every mass set to 25 u, melted the middle of the stack at 5000 K, held it at 3200 K for 4.5 ps, cooled it to 1400 K in 9 ps and then to 100 K, and relaxed it. r²SCAN in our DFT code at 500 eV (PAW, Γ point, dipole correction) then relaxed it for up to 12 steps, towards 0.12 eV/Å. Atoms tagged 0 stayed where the potentials put them, and those tagged 2 moved as one body. The undoped stacks' and crystalline oxides' values were calculated beforehand in our DFT code, with the same PAW files. A threshold shift is the vacuum step of a blank, which is the same stack with a layer of HfO₂, less this stack's. The learned potential is poor for open 4f shells, so it melted La in place of Pm, and only the DFT relaxation tells the two apart. There Pm is trivalent, with its 4f electrons held in the core, so their levels are left out of the gap.", "check_against_measurements": "This method missed its check: for six elements, differences between mean shifts were 0.32 V off, where 0.25 was allowed and predicting no change gives 0.44. That supports a large change's direction, and not its size. The other quantities are unchecked. No measured shift was compared for B. No measured shift was compared for Pm.", "limits": "There is no silicon channel, gate metal or fixed charge, and the layer was put at the interface by hand. The potentials have no explicit long-range electrostatics. PET-MAD's energies favour large dipoles more than r²SCAN's do, so it probably exaggerates differences between layers. The slab's free faces can set its gap. The melt's height is fixed by an assumed volume for each oxide, which the added thickness mostly repeats.", "note": "This is one small glass. Its step scatters from glass to glass by 0.6 to 1.2 V, depending on the layer, so only the mean of many is a prediction. A state's shares are as our DFT code divides it among the atoms, and another division would give other shares.", "caution": "Some of these results are doubtful; see the notes after them.", "zero_of_the_shifts": "The blank only adds HfO₂ to HfO₂, which should shift nothing, yet its vacuum step lies 0.26 ± 0.05 V from that of the stack with no layer, for an unknown cause. So the zero of these shifts is unsure by about that much, and those from the blank were mostly more negative than the measured ones.", "threshold_shift_of_all_cells_V": {"mean": -0.311, "standard_error": 0.077, "cells": 128, "mean_from_the_stack_with_no_layer": -0.047}, "r2SCAN": {"vacuum_step_hafnia_less_silica_eV": -0.092, "slab_gap_eV": 4.133, "highest_filled_state_shares": {"O": 0.96, "Si": 0.0, "Hf": 0.04, "B": 0.0, "Pm": 0.0}, "lowest_empty_state_shares": {"O": 0.52, "Si": 0.04, "Hf": 0.31, "B": 0.03, "Pm": 0.1}, "threshold_shift_V": -0.681, "largest_force_left_eV_per_angstrom": 0.362, "dopants": {"B": {"effective_coordination_number": 2.97, "oxygen_bond_angstrom": 1.364, "share_of_its_oxygens_on_Si": 0.25, "share_of_its_oxygens_on_Hf": 0.62}, "Pm": {"effective_coordination_number": 5.35, "oxygen_bond_angstrom": 2.342, "share_of_its_oxygens_on_Si": 0.6, "share_of_its_oxygens_on_Hf": 0.6}}, "Si_O_Si_bridges": 41, "oxygens_on_one_Si": 14, "O_O_bonds": 0}, "structure_from_the_learned_potentials": {"cell_angstrom": [10.5, 10.5, 29.0], "elements": "O O O O O O Si O O O O Si O Si O O O O O O Si Si O O O Si O O Si Si O O Si O O O Si Si O O O Si O Si O Si O O O O O Si Si Si O O Si Si O Si O Si O Si O O O Si O O O Si O O O Hf O O O Hf Hf Hf O O O Hf Hf O O O O O O O O O O O Hf O O Hf O Hf O Hf O O Hf Hf O O Hf O O Hf Hf Hf O O O O O Hf Hf Hf O O O O O O Hf O O O Hf Hf O O Hf Hf O O B Pm O O B B O O O O B O O B O O O O Pm B", "tags": "10001101011011010100010001101011110100110100101110011000110110110010001012112222121121221212222111111221211221212112211222212111121221121112221211111111111111111111", "positions_angstrom": [[0.794, 8.219, 13.017], [0.661, 9.747, 8.284], [6.392, 0.08, 6.02], [7.056, 6.276, 7.909], [6.9, 2.289, 11.444], [6.64, 4.435, 9.902], [3.548, 4.322, 8.531], [9.36, 1.5, 12.144], [1.014, 5.761, 5.662], [2.624, 8.022, 8.829], [3.56, 9.334, 13.377], [2.032, 4.522, 5.96], [2.377, 6.794, 17.917], [5.98, 8.927, 9.878], [0.21, 8.219, 6.166], [8.758, 2.158, 9.598], [8.786, 9.761, 7.009], [3.547, 5.51, 9.599], [6.623, 9.384, 8.434], [3.448, 2.837, 9.179], [7.683, 5.137, 8.84], [3.519, 7.098, 9.879], [4.848, 4.446, 7.562], [6.923, 8.059, 6.084], [3.56, 4.6, 5.309], [10.355, 6.102, 9.641], [5.143, 4.157, 12.125], [0.083, 6.417, 8.073], [1.97, 9.466, 9.162], [8.781, 2.547, 8.034], [5.015, 7.618, 9.715], [2.566, 4.571, 12.217], [1.331, 8.071, 11.527], [2.764, 7.294, 11.319], [0.452, 0.403, 5.906], [10.414, 4.736, 12.642], [10.4, 6.648, 6.463], [6.131, 1.59, 6.587], [0.782, 4.862, 10.194], [8.902, 3.949, 14.669], [1.228, 3.154, 5.512], [1.104, 4.234, 11.658], [7.602, 1.926, 7.146], [0.953, 1.858, 6.473], [0.219, 7.386, 10.556], [5.069, 4.354, 5.955], [8.793, 5.788, 9.847], [5.147, 10.064, 10.666], [3.742, 2.664, 13.79], [2.431, 1.623, 7.082], [10.278, 2.245, 7.527], [0.365, 1.636, 12.741], [8.248, 1.484, 10.971], [3.51, 1.493, 8.274], [5.62, 2.829, 5.635], [5.017, 1.381, 7.74], [3.67, 0.358, 17.585], [6.59, 3.905, 11.454], [8.871, 6.285, 5.976], [3.852, 4.209, 13.155], [1.647, 9.529, 10.77], [7.275, 6.494, 6.318], [7.759, 4.564, 12.356], [8.973, 4.977, 13.324], [2.263, 4.556, 7.572], [8.531, 4.134, 7.902], [7.947, 10.456, 10.646], [10.399, 9.663, 6.839], [6.222, 5.468, 5.563], [3.064, 0.186, 9.083], [7.176, 8.302, 10.818], [7.186, 9.444, 6.899], [9.891, 3.822, 18.504], [4.067, 10.242, 23.679], [3.893, 5.282, 14.336], [0.836, 5.186, 18.458], [9.304, 2.595, 21.678], [7.563, 7.802, 23.634], [7.569, 10.244, 23.682], [5.814, 3.843, 23.262], [5.775, 5.986, 19.318], [7.566, 1.184, 22.157], [6.017, 3.119, 15.54], [2.291, 4.118, 19.167], [4.065, 2.549, 23.629], [8.759, 10.344, 16.636], [4.069, 6.429, 22.156], [9.316, 0.065, 21.868], [7.734, 8.866, 15.249], [4.064, 4.992, 23.687], [0.514, 6.392, 20.007], [2.31, 2.589, 21.676], [0.57, 4.989, 23.691], [9.311, 7.843, 21.676], [5.818, 0.066, 21.864], [7.55, 1.272, 20.093], [8.616, 1.877, 15.592], [8.699, 9.107, 12.453], [9.276, 2.116, 19.317], [5.037, 1.315, 17.675], [9.742, 0.941, 17.846], [5.819, 9.094, 23.254], [5.812, 2.592, 21.674], [2.437, 8.066, 19.434], [7.564, 4.994, 23.691], [9.427, 7.8, 19.328], [5.549, 4.086, 19.281], [0.56, 2.547, 23.632], [9.313, 3.844, 23.266], [5.873, 2.182, 19.44], [5.818, 5.313, 21.872], [3.444, 4.011, 16.622], [7.566, 6.432, 22.162], [3.501, 9.472, 18.379], [7.604, 6.613, 19.909], [2.32, 9.091, 23.254], [0.57, 6.426, 22.159], [4.213, 2.464, 15.806], [8.487, 8.996, 18.062], [2.326, 7.838, 21.669], [7.559, 2.55, 23.634], [4.073, 7.8, 23.627], [9.318, 5.317, 21.879], [3.23, 5.949, 16.177], [4.066, 1.18, 22.154], [9.442, 8.297, 14.06], [7.185, 5.439, 17.152], [5.083, 6.402, 17.332], [0.63, 8.846, 19.333], [0.575, 7.797, 23.626], [4.07, 1.428, 20.058], [2.318, 5.311, 21.869], [9.317, 9.095, 23.259], [1.086, 5.497, 16.284], [0.328, 7.614, 15.524], [0.568, 10.238, 23.685], [7.608, 3.591, 16.469], [2.291, 2.268, 19.589], [4.084, 6.719, 20.029], [2.314, 0.063, 21.865], [0.565, 1.179, 22.159], [2.316, 3.842, 23.262], [2.424, 1.368, 17.81], [5.819, 7.841, 21.669], [6.582, 8.178, 15.002], [1.807, 9.601, 15.003], [3.646, 0.37, 15.911], [0.078, 2.304, 14.208], [0.262, 6.632, 16.421], [4.264, 8.546, 14.254], [5.621, 8.758, 14.247], [3.561, 7.825, 15.195], [6.42, 6.889, 15.425], [7.469, 2.555, 18.06], [7.977, 9.263, 11.343], [8.805, 6.435, 13.891], [10.023, 9.98, 15.202], [6.259, 6.266, 16.606], [1.415, 0.479, 13.029], [9.996, 6.663, 17.58], [1.108, 2.603, 11.642], [0.548, 1.476, 20.081], [3.605, 0.566, 11.896], [9.402, 2.611, 14.779]]}, "structure_after_r2SCAN": {"cell_angstrom": [10.5, 10.5, 29.0], "elements": "O O O O O O Si O O O O Si O Si O O O O O O Si Si O O O Si O O Si Si O O Si O O O Si Si O O O Si O Si O Si O O O O O Si Si Si O O Si Si O Si O Si O Si O O O Si O O O Si O O O Hf O O O Hf Hf Hf O O O Hf Hf O O O O O O O O O O O Hf O O Hf O Hf O Hf O O Hf Hf O O Hf O O Hf Hf Hf O O O O O Hf Hf Hf O O O O O O Hf O O O Hf Hf O O Hf Hf O O B Pm O O B B O O O O B O O B O O O O Pm B", "tags": "10001101011011010100010001101011110100110100101110011000110110110010001012112222121121221212222111111221211221212112211222212111121221121112221211111111111111111111", "positions_angstrom": [[0.869, 8.25, 12.992], [0.661, 9.747, 8.284], [6.392, 0.08, 6.02], [7.056, 6.276, 7.909], [6.996, 2.281, 11.453], [6.665, 4.393, 9.864], [3.548, 4.322, 8.531], [9.417, 1.412, 12.128], [1.014, 5.761, 5.662], [2.638, 8.02, 8.8], [3.575, 9.278, 13.204], [2.032, 4.522, 5.96], [2.483, 6.473, 17.706], [5.979, 8.943, 9.879], [0.21, 8.219, 6.166], [8.809, 2.165, 9.595], [8.786, 9.761, 7.009], [3.573, 5.513, 9.584], [6.623, 9.384, 8.434], [3.448, 2.837, 9.179], [7.683, 5.137, 8.84], [3.536, 7.099, 9.856], [4.848, 4.446, 7.562], [6.923, 8.059, 6.084], [3.56, 4.6, 5.309], [10.365, 6.087, 9.635], [5.127, 4.054, 11.928], [0.083, 6.417, 8.073], [1.981, 9.46, 9.144], [8.781, 2.547, 8.034], [5.024, 7.631, 9.698], [2.553, 4.464, 12.174], [1.364, 8.058, 11.503], [2.783, 7.269, 11.29], [0.452, 0.403, 5.906], [10.373, 4.716, 12.471], [10.4, 6.648, 6.463], [6.131, 1.59, 6.587], [0.823, 4.842, 10.102], [8.984, 4.05, 14.616], [1.228, 3.154, 5.512], [1.1, 4.176, 11.558], [7.602, 1.926, 7.146], [0.953, 1.858, 6.473], [0.244, 7.361, 10.554], [5.069, 4.354, 5.955], [8.8, 5.785, 9.843], [5.156, 10.09, 10.642], [3.882, 2.542, 13.646], [2.431, 1.623, 7.082], [10.278, 2.245, 7.527], [0.43, 1.632, 12.666], [8.309, 1.456, 10.955], [3.51, 1.493, 8.274], [5.62, 2.829, 5.635], [5.017, 1.381, 7.74], [3.955, 0.067, 17.218], [6.635, 3.874, 11.414], [8.871, 6.285, 5.976], [3.906, 4.094, 13.008], [1.671, 9.518, 10.748], [7.275, 6.494, 6.318], [7.709, 4.615, 12.36], [8.992, 5.036, 13.248], [2.263, 4.556, 7.572], [8.531, 4.134, 7.902], [7.957, 10.455, 10.571], [10.399, 9.663, 6.839], [6.222, 5.468, 5.563], [3.064, 0.186, 9.083], [7.179, 8.303, 10.798], [7.186, 9.444, 6.899], [9.703, 3.674, 17.987], [4.384, 9.988, 23.353], [4.062, 5.202, 14.132], [0.847, 4.996, 18.087], [9.62, 2.341, 21.351], [7.88, 7.548, 23.307], [7.886, 9.991, 23.356], [6.131, 3.589, 22.935], [6.145, 5.67, 18.976], [7.883, 0.93, 21.83], [6.124, 3.084, 15.683], [2.161, 3.811, 18.867], [4.381, 2.295, 23.302], [8.849, 10.494, 16.541], [4.386, 6.175, 21.83], [9.633, -0.189, 21.542], [7.75, 8.891, 15.12], [4.38, 4.738, 23.361], [0.709, 6.133, 19.691], [2.626, 2.335, 21.35], [0.886, 4.735, 23.365], [9.628, 7.589, 21.35], [6.135, -0.188, 21.538], [7.921, 1.015, 19.794], [8.788, 1.93, 15.348], [8.846, 9.095, 12.291], [9.587, 1.898, 18.991], [5.387, 0.867, 17.356], [10.267, 0.829, 17.512], [6.136, 8.84, 22.928], [6.129, 2.338, 21.347], [2.698, 7.764, 19.162], [7.881, 4.74, 23.365], [9.661, 7.715, 19.067], [6.217, 3.692, 18.754], [0.876, 2.293, 23.306], [9.63, 3.59, 22.94], [6.208, 1.759, 19.089], [6.135, 5.059, 21.546], [3.425, 3.871, 16.345], [7.883, 6.178, 21.835], [3.638, 9.224, 18.035], [7.884, 6.398, 19.609], [2.637, 8.837, 22.928], [0.887, 6.172, 21.833], [4.326, 2.322, 15.688], [8.734, 9.049, 17.937], [2.642, 7.584, 21.343], [7.876, 2.297, 23.308], [4.39, 7.546, 23.301], [9.634, 5.063, 21.553], [3.335, 5.831, 15.917], [4.383, 0.926, 21.828], [9.47, 8.393, 13.989], [7.339, 5.426, 16.974], [5.168, 6.169, 17.034], [0.934, 8.617, 19.091], [0.891, 7.543, 23.3], [4.372, 1.202, 19.735], [2.634, 5.057, 21.543], [9.634, 8.842, 22.933], [1.124, 5.485, 15.94], [0.427, 7.736, 15.454], [0.884, 9.984, 23.359], [7.84, 3.436, 16.523], [2.558, 2.017, 19.283], [4.422, 6.399, 19.686], [2.631, -0.191, 21.539], [0.882, 0.925, 21.832], [2.632, 3.589, 22.936], [2.904, 1.334, 17.42], [6.136, 7.588, 21.343], [6.635, 8.154, 14.838], [1.838, 9.526, 14.818], [3.808, 0.128, 15.57], [0.233, 2.494, 14.036], [0.347, 6.625, 16.184], [4.288, 8.5, 14.085], [5.646, 8.696, 14.082], [3.558, 7.755, 14.992], [6.553, 6.846, 15.219], [7.803, 1.742, 17.567], [8.03, 9.256, 11.258], [8.914, 6.508, 13.775], [10.062, 10.073, 15.003], [6.368, 6.152, 16.344], [1.504, 0.508, 12.994], [10.074, 6.567, 17.343], [1.097, 2.546, 11.476], [0.844, 1.215, 19.754], [3.609, 0.53, 11.89], [9.55, 2.747, 14.621]]}, "notes_on_the_results": {"known_limit": "Where our DFT code holds a lanthanide's 4f shell in the core, it uses pslibrary's PAW files with an added f projector. That projector was set by agreement with VASP, so a repeat in VASP isn't wholly independent. "}, "run_times": ["melt and quench of 2 cells with the learned potential PET-MAD, 64 runs (164 atoms): 3,337 to 7,454 s each on 4 vCPUs (AMD EPYC).", "r²SCAN relaxation in our DFT code, 128 runs (164 atoms): 127 to 736 s each on 16 vCPUs (AMD EPYC, Intel Xeon).", "HSE06 single point in our DFT code, 4 runs (164 atoms): 388 to 731 s each on 16 vCPUs (AMD EPYC, Intel Xeon)."]}